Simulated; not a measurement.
{"formula": "C13H16N2O2", "space_group": "Cc", "property": "electric field gradients and quadrupole couplings", "method": {"name": "r²SCAN+rVV10", "program": "dft", "known_error": "In our tests on 74 crystals, 83 quadrupole couplings of various elements lay typically 10% from the measured ones, and within 25% four times in five, though small ones can be far off."}, "notes": ["The gradients are for atoms at rest. Vzz is the tensor's principal value of largest size. A coupling is the size of eQVzz/h, for the isotope's tabulated quadrupole moment Q (Stone, IAEA, INDC(NDS)-0833, 2021). A site's number counts its element's sites in the structure's order.", "Our tests had no ²H, and no ¹⁴N in a molecule. Where water or a CH₃, NH₃ or NH₄ group turns, a measured coupling is an average, and can be far smaller.", "The remaining notes are on the crystal's structure and ground state.", "In a crystal of molecules, the gap in r²SCAN+rVV10 was typically 35 to 45% narrower than by G₀W₀ in our tests."], "caution": "Some of these results are doubtful; see the notes after them.", "values": {"sites": {"C1": {"Vzz_1e21_V_per_m2": -0.57, "asymmetry": 0.6}, "C2": {"Vzz_1e21_V_per_m2": -0.77, "asymmetry": 0.45}, "C3": {"Vzz_1e21_V_per_m2": 0.81, "asymmetry": 0.51}, "C4": {"Vzz_1e21_V_per_m2": 0.71, "asymmetry": 0.93}, "C5": {"Vzz_1e21_V_per_m2": -0.61, "asymmetry": 0.37}, "C6": {"Vzz_1e21_V_per_m2": 2.33, "asymmetry": 0.2}, "C7": {"Vzz_1e21_V_per_m2": 3.43, "asymmetry": 0.08}, "C8": {"Vzz_1e21_V_per_m2": 3.23, "asymmetry": 0.21}, "C9": {"Vzz_1e21_V_per_m2": 2.38, "asymmetry": 0.32}, "C10": {"Vzz_1e21_V_per_m2": -1.29, "asymmetry": 0.88}, "C11": {"Vzz_1e21_V_per_m2": -3.44, "asymmetry": 0.17}, "C12": {"Vzz_1e21_V_per_m2": 3.13, "asymmetry": 0.59}, "C13": {"Vzz_1e21_V_per_m2": 3.01, "asymmetry": 0.37}, "H1": {"Vzz_1e21_V_per_m2": 2.77, "asymmetry": 0.02, "isotope": "2H", "quadrupole_coupling_size_MHz": 0.192, "highest_NQR_line_MHz": 0.145}, "H2": {"Vzz_1e21_V_per_m2": 2.73, "asymmetry": 0.02, "isotope": "2H", "quadrupole_coupling_size_MHz": 0.189, "highest_NQR_line_MHz": 0.142}, "H3": {"Vzz_1e21_V_per_m2": 2.7, "asymmetry": 0.02, "isotope": "2H", "quadrupole_coupling_size_MHz": 0.187, "highest_NQR_line_MHz": 0.141}, "H4": {"Vzz_1e21_V_per_m2": 2.72, "asymmetry": 0.02, "isotope": "2H", "quadrupole_coupling_size_MHz": 0.188, "highest_NQR_line_MHz": 0.142}, "H5": {"Vzz_1e21_V_per_m2": 2.72, "asymmetry": 0.01, "isotope": "2H", "quadrupole_coupling_size_MHz": 0.188, "highest_NQR_line_MHz": 0.141}, "H6": {"Vzz_1e21_V_per_m2": 2.67, "asymmetry": 0.01, "isotope": "2H", "quadrupole_coupling_size_MHz": 0.185, "highest_NQR_line_MHz": 0.139}, "H7": {"Vzz_1e21_V_per_m2": 2.95, "asymmetry": 0.07, "isotope": "2H", "quadrupole_coupling_size_MHz": 0.204, "highest_NQR_line_MHz": 0.157}, "H8": {"Vzz_1e21_V_per_m2": 2.9, "asymmetry": 0.05, "isotope": "2H", "quadrupole_coupling_size_MHz": 0.2, "highest_NQR_line_MHz": 0.152}, "H9": {"Vzz_1e21_V_per_m2": 2.89, "asymmetry": 0.04, "isotope": "2H", "quadrupole_coupling_size_MHz": 0.199, "highest_NQR_line_MHz": 0.151}, "H10": {"Vzz_1e21_V_per_m2": 2.83, "asymmetry": 0.08, "isotope": "2H", "quadrupole_coupling_size_MHz": 0.195, "highest_NQR_line_MHz": 0.15}, "H11": {"Vzz_1e21_V_per_m2": 2.51, "asymmetry": 0.21, "isotope": "2H", "quadrupole_coupling_size_MHz": 0.173, "highest_NQR_line_MHz": 0.139}, "H12": {"Vzz_1e21_V_per_m2": 3.12, "asymmetry": 0.22, "isotope": "2H", "quadrupole_coupling_size_MHz": 0.215, "highest_NQR_line_MHz": 0.173}, "H13": {"Vzz_1e21_V_per_m2": 2.78, "asymmetry": 0.06, "isotope": "2H", "quadrupole_coupling_size_MHz": 0.192, "highest_NQR_line_MHz": 0.147}, "H14": {"Vzz_1e21_V_per_m2": 2.69, "asymmetry": 0.01, "isotope": "2H", "quadrupole_coupling_size_MHz": 0.186, "highest_NQR_line_MHz": 0.14}, "H15": {"Vzz_1e21_V_per_m2": 2.68, "asymmetry": 0.02, "isotope": "2H", "quadrupole_coupling_size_MHz": 0.185, "highest_NQR_line_MHz": 0.14}, "H16": {"Vzz_1e21_V_per_m2": 2.79, "asymmetry": 0.02, "isotope": "2H", "quadrupole_coupling_size_MHz": 0.193, "highest_NQR_line_MHz": 0.145}, "O1": {"Vzz_1e21_V_per_m2": -13.4, "asymmetry": 0.56, "isotope": "17O", "quadrupole_coupling_size_MHz": 8.27, "highest_NQR_line_MHz": 2.35}, "O2": {"Vzz_1e21_V_per_m2": 14.5, "asymmetry": 0.7, "isotope": "17O", "quadrupole_coupling_size_MHz": 8.98, "highest_NQR_line_MHz": 2.49}, "N1": {"Vzz_1e21_V_per_m2": -7.83, "asymmetry": 0.72, "Vzz_axis": "at 90° to the line to its nearest atom, an H", "isotope": "14N", "quadrupole_coupling_size_MHz": 3.87, "highest_NQR_line_MHz": 3.6}, "N2": {"Vzz_1e21_V_per_m2": -10.3, "asymmetry": 0.5, "Vzz_axis": "at 43° to its shortest bond (to C)", "isotope": "14N", "quadrupole_coupling_size_MHz": 5.1, "highest_NQR_line_MHz": 4.46}}}, "structure": {"cell": {"a": 18.077, "b": 5.048, "c": 12.788, "beta": 102.32}, "sites": [["C", "4a", 0, -0.0124, 0], ["C", "4a", 0.0152, 0.1353, 0.6945], ["C", "4a", 0.0848, 0.0574, 0.0197], ["C", "4a", 0.1002, 0.0702, 0.7137], ["C", "4a", 0.1303, 0.106, 0.6117], ["C", "4a", 0.2253, 0.4087, 0.4073], ["C", "4a", 0.2481, 0.4063, 0.3098], ["C", "4a", 0.2576, 0.4107, 0.9849], ["C", "4a", 0.3001, 0.4109, 0.7892], ["C", "4a", 0.3112, 0.2248, 0.967], ["C", "4a", 0.331, 0.2219, 0.866], ["C", "4a", 0.3449, 0.0533, 0.0587], ["C", "4a", 0.474, 0.4724, 0.6026], ["H", "4a", 0.1051, 0.0277, 0.946], ["H", "4a", 0.0919, 0.2688, 0.039], ["H", "4a", 0.1079, 0.1364, 0.2403], ["H", "4a", 0.1264, 0.3163, 0.5893], ["H", "4a", 0.1321, 0.1939, 0.778], ["H", "4a", 0.1904, 0.054, 0.6257], ["H", "4a", 0.1846, 0.2653, 0.4236], ["H", "4a", 0.2269, 0.2575, 0.2499], ["H", "4a", 0.243, 0.4101, 0.0627], ["H", "4a", 0.3197, 0.4154, 0.7149], ["H", "4a", 0.3712, 0.0176, 0.764], ["H", "4a", 0.4015, 0.1553, 0.4647], ["H", "4a", 0.4677, 0.3993, 0.4329], ["H", "4a", 0.4928, 0.2783, 0.9772], ["H", "4a", 0.5068, 0.1534, 0.1755], ["H", "4a", 0.4923, 0.4066, 0.2651], ["O", "4a", 0.3293, 0.0869, 0.1477], ["O", "4a", 0.381, 0.0435, 0.8438], ["N", "4a", 0.394, 0.1348, 0.541], ["N", "4a", 0.4275, 0.297, 0.623]], "relaxed_in": "r²SCAN+rVV10", "starting_structure": "a measured one from the Crystallography Open Database"}, "ground_state": {"method": "r²SCAN+rVV10", "program": "dft", "energy_above_hull_meV_per_atom": 169, "magnetic_order": "none"}, "notes_on_the_results": {"notes": ["By Löwdin's projections, N1's p orbital along the axis of Vzz holds 1.58 electrons, and the two across it 1.19 each on average; N2's p orbital along the axis of Vzz holds 1.57 electrons, and the two across it 1.10 each on average. These counts move charge from anions to cations, so they compare only between sites with like neighbours, and to about 0.03 electron. In our tests such counts followed large changes of a gradient, but not always those of about 10%.", "Where the asymmetry is near 1, Vzz's sign and axis say little.", "The remaining notes are on the crystal's structure and ground state.", "Its volume ends 8% smaller than in the measured structure from which it began. The calculation leaves out thermal and zero-point expansion."]}, "run_times": {"this_property": ["r²SCAN+rVV10 single point with electric field gradients (66 atoms, 80 k-points): 45 s on 16 vCPUs (Intel Xeon).", "r²SCAN+rVV10 single point (66 atoms, 80 k-points): 75 s on 16 vCPUs (Intel Xeon).", "Together these used 32 vCPU-minutes."]}}